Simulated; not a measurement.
{"formula": "C6H13NO4", "space_group": "P2/c", "property": "band gap under pressure", "method": {"name": "r²SCAN+rVV10, from cells of slightly less and more volume with the shape and atoms relaxed, at 0 K", "program": "dft", "known_error": "In our tests of r²SCAN on nine mostly stiff crystals without moments, the gap's dE/d ln V was on average 1.0 eV from the measured one and its dE/dP 7 meV per GPa, though a soft crystal's error per GPa can be many times that."}, "notes": ["Its molecules, chains or layers are only weakly bound to one another, so the modulus, and any slope per GPa, is rough.", "The remaining notes are on the crystal's structure and ground state.", "Another structure of this formula may hold other molecules, as an isomer does, and then isn't a form of the same compound.", "The gap in r²SCAN+rVV10 is typically 20 to 30% too narrow, by our tests."], "caution": "Some of these results are doubtful; see the notes after them.", "structure": {"cell": {"a": 8.404, "b": 5.45, "c": 10.916, "beta": 123.72}, "sites": [["C", "4g", 0.0456, 0.1003, 0.3336], ["C", "4g", 0.3533, 0.4105, 0.747], ["C", "4g", 0.407, 0.2721, 0.1159], ["H", "2a", 0, 0, 0], ["H", "4g", 0.2523, 0.4721, 0.252], ["H", "4g", 0.2829, 0.3042, 0.6459], ["H", "4g", 0.3096, 0.1475, 0.1204], ["H", "4g", 0.3291, 0.391, 0.0198], ["H", "4g", 0.4266, 0.2904, 0.8427], ["H", "4g", 0.4809, 0.1721, 0.3844], ["O", "4g", 0.0625, 0.0048, 0.1299], ["O", "4g", 0.2058, 0.1896, 0.417], ["N", "2f", 0.5, 0.4304, 0.25]], "relaxed_in": "r²SCAN+rVV10", "starting_structure": "a measured one from the Crystallography Open Database"}, "values": {"gap_slope_with_pressure_meV_per_GPa": 17.8, "gap_slope_with_log_volume_eV": -0.3, "least_direct_gap_slope_with_log_volume_eV": -0.41, "hydrostatic_bulk_modulus_GPa": 16.6}, "ground_state": {"method": "r²SCAN+rVV10", "program": "dft", "energy_above_hull_meV_per_atom": 154, "band_gap_eV": 4.15, "magnetic_order": "none"}, "notes_on_the_results": {"notes": ["With 2% less and more volume (steps of 0.02 in ln V), and the shape and atoms relaxed, the pressure changes by +0.36 and −0.31 GPa, which is a bulk modulus of 16.6 GPa. Each 1% of volume changes a by 0.23%, b by 0.64% and c by 0.06%, and the angles too.", "The r²SCAN+rVV10 gap changes by +6 meV when squeezed and by −6 meV when stretched, so dE/d ln V is −0.30 eV and dE/dP is 17.8 meV per GPa.", "The least direct gap changes by +9 meV when squeezed and by −8 meV when stretched, so its dE/d ln V is −0.41 eV and its dE/dP is 24.9 meV per GPa.", "Its elastic constants didn't settle whether the structure is mechanically stable, and these results are for it with its symmetry kept.", "A slope of under 1 eV in the volume is within the method's error, so even its sign is unsure.", "The remaining notes are on the crystal's structure and ground state.", "Its volume ends 5% smaller than in the measured structure from which it began. The calculation leaves out thermal and zero-point expansion.", "Another structure of this formula, a measured one (COD 2211746) in space group P2/c too but with its atoms arranged differently, lies 44 meV per atom below the crystal."]}, "run_times": {"this_property": ["r²SCAN+rVV10 relaxation in a fixed cell, 7 runs (48 atoms, 100 k-points): from 16 s (2 steps) to 40 s (8 steps) on 16 vCPUs (AMD EPYC), summing to 3.1 min.", "r²SCAN+rVV10 single point with band energies, 3 runs (48 atoms): from 10 s (32 k-points, bands at 36 k-points) to 13 s (24 k-points, bands at 55 k-points) on 16 vCPUs (AMD EPYC), summing to 34 s.", "Together these used 58 vCPU-minutes."]}}